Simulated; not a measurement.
{"formula": "Cs2AgPdBr5", "space_group": "P4/mmm", "property": "orbital make-up of the electronic states", "method": {"name": "r²SCAN+rVV10, with Löwdin's projections of the states", "program": "our DFT code", "known_error": "In our tests on 61 crystals, our DFT code and VASP agreed within 0.05 eV on a centre and 1 point on a share nine times in ten, but another choice of orbitals often changes a share by 10 to 60% of itself, and typically moves a centre by 0.1 eV, or by 0.3 for an early metal's d and 0.7 for a metal's p."}, "notes": ["Our DFT code projects the states on free atoms' orbitals, made orthogonal by Löwdin's method, and our own script averages over energy, so counts and shares are approximate.", "A shell's centre is the mean energy of the middle 80% of its filled states, over all its element's atoms, and its marks are the means around their 10% and 90% points. Its count includes its share of the bonds, so a formally empty shell has one too.", "Energies are from the valence-band top, and states are counted down to −12 eV, or −17 for Cs 5p and Br 4p. A shell may have gaps between its marks, so its centre is a mean and needn't be a level. Weight in a distant band can pull a mark far out, and the centre too.", "The shares of the highest filled and the lowest empty state are means over any states that are degenerate with them. Those within 0.3 eV can differ, since a flatter band nearby can outweigh that state.", "The rest of the states lies in shells that aren't named, such as most elements' outer s, or in no orbital, as between the atoms. Most metals' empty p shells aren't projected on, so their neighbours' counts and shares take in part of that weight.", "The empty d shell of Cs isn't projected on, so the other atoms' shares take in part of that weight.", "These states are calculated without spin–orbit coupling, which would split Br 4p and Cs 5p.", "The remaining notes are on the crystal's structure and ground state.", "r²SCAN+rVV10 puts Cu's and Ag's filled d levels too high, so such a compound's gap is typically 1 to 2 eV too narrow, and can close."], "values": {"filled_shells": {"Cs 5p": {"electrons_per_atom": 6.0, "centre_eV": -7.34, "lower_mark_eV": -7.4, "upper_mark_eV": -7.2}, "Ag 4d": {"electrons_per_atom": 9.8, "centre_eV": -2.95, "lower_mark_eV": -4.2, "upper_mark_eV": -1.4}, "Pd 4d": {"electrons_per_atom": 9.0, "centre_eV": -1.72, "lower_mark_eV": -4.2, "upper_mark_eV": -0.5}, "Br 4p": {"electrons_per_atom": 5.5, "centre_eV": -2.27, "lower_mark_eV": -4.3, "upper_mark_eV": -0.8}}, "shares_within_0.3_eV_of_the_valence_band_top_percent": {"Br 4p": 49, "Ag 4d": 30, "Pd 4d": 10, "the rest": 11}, "shares_within_0.3_eV_of_the_conduction_band_bottom_percent": {"Pd 4d": 39, "Br 4p": 28, "Ag 4d": 2, "the rest": 31}, "shares_of_the_highest_filled_state_percent": {"Br 4p": 57, "Ag 4d": 34, "the rest": 9}, "shares_of_the_lowest_empty_state_percent": {"Pd 4d": 40, "Br 4p": 21, "Ag 4d": 2, "the rest": 37}}, "structure": {"cell": {"a": 7.624, "c": 5.177}, "sites": [["Cs", "2e", 0, 0.5, 0.5], ["Ag", "1a", 0, 0, 0], ["Pd", "1c", 0.5, 0.5, 0], ["Br", "1b", 0, 0, 0.5], ["Br", "4j", 0.2717, 0.2717, 0]], "relaxed_in": "r²SCAN+rVV10", "starting_structure": "a calculated one from the Open Quantum Materials Database"}, "ground_state": {"method": "r²SCAN+rVV10", "program": "our DFT code", "energy_above_hull_meV_per_atom": 8, "magnetic_order": "none"}, "notes_on_the_results": {"notes": ["The highest energy at which Cs 5p holds most of the states is −7.24 eV, and the next band begins 1.90 eV above that."]}, "run_times": {"this_property": ["Our DFT code, r²SCAN+rVV10 single point with density of states (9 atoms, 96 k-points, 704-point k-mesh for the density of states): 17 s on 16 vCPUs (Intel Xeon)."]}}